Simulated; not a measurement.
{"formula": "ZnNi7Fe16O32", "space_group": "P1", "property": "Bader charges", "method": {"name": "r²SCAN+U (U = 2.4 eV on Ni and 2.5 eV on Fe), with Bader's analysis of the density", "program": "our DFT code", "known_error": "In our tests on over 100 crystals, our DFT code's and VASP's mean charges of an element differed by 0.01 e in the median, and by about 0.3 e at most, in perchlorates, where our DFT code's match a calculation with all the electrons."}, "notes": ["Sites are numbered by element in the order of the structure's list, and are given only where an element's atoms differ by 0.05 e or more.", "A Bader charge is not an oxidation state: in a salt it's usually smaller, and in an alloy it also counts how the atoms share the space.", "Our own script averages the atoms' charges, and gives any maximum of the density on a bond between two like atoms of a non-metal or metalloid to those atoms.", "The remaining notes are on the crystal's structure and ground state.", "In our tests on oxides, the gap in r²SCAN with a U missed measured ones by 0.5 eV on average, and was about as often too wide as too narrow.", "r²SCAN+U can choose the wrong magnetic order, or give one to a crystal that really has none."], "values": {"mean_charges_e": {"Zn": 1.34, "Ni": 1.32, "Fe": 1.88, "O": -1.27}, "charges_of_unlike_sites_e": {"Fe1": 1.92, "Fe2": 1.83, "Fe3": 1.83, "Fe4": 1.92, "Fe5": 1.92, "Fe6": 1.92, "Fe7": 1.92, "Fe8": 1.82, "Fe9": 1.82, "Fe10": 1.82, "Fe11": 1.82, "Fe12": 1.92, "Fe13": 1.92, "Fe14": 1.92, "Fe15": 1.92, "Fe16": 1.82}, "mean_basin_volumes_Å3": {"Zn": 10.6, "Ni": 8.4, "Fe": 8.3, "O": 12.0}}, "structure": {"cell": {"a": 8.351, "b": 8.379, "c": 8.378, "alpha": 90.31, "beta": 90.03, "gamma": 90.04}, "sites": [["Zn", "1a", 0.0003, 0.0001, 0.0003], ["Ni", "1a", 0.1209, 0.6266, 0.1239], ["Ni", "1a", 0.122, 0.1251, 0.6216], ["Ni", "1a", 0.1215, 0.8752, 0.3725], ["Ni", "1a", 0.6211, 0.1251, 0.1232], ["Ni", "1a", 0.6215, 0.3757, 0.3728], ["Ni", "1a", 0.6217, 0.6263, 0.6222], ["Ni", "1a", 0.6213, 0.8758, 0.8728], ["Fe", "1a", 0.1207, 0.3738, 0.8726], ["Fe", "1a", 0.2423, 0.2486, 0.2469], ["Fe", "1a", 0.2422, 0.751, 0.7467], ["Fe", "1a", 0.3687, 0.8756, 0.1234], ["Fe", "1a", 0.3729, 0.122, 0.8716], ["Fe", "1a", 0.3718, 0.6266, 0.3725], ["Fe", "1a", 0.3754, 0.3748, 0.6193], ["Fe", "1a", 0.4995, 0.5015, 0.9982], ["Fe", "1a", 0.501, 0.0004, 0.4975], ["Fe", "1a", 0.7424, 0.7519, 0.2471], ["Fe", "1a", 0.7439, 0.2491, 0.7477], ["Fe", "1a", 0.867, 0.3749, 0.126], ["Fe", "1a", 0.8679, 0.6313, 0.8745], ["Fe", "1a", 0.8711, 0.1241, 0.3704], ["Fe", "1a", 0.8713, 0.8766, 0.6241], ["Fe", "1a", 0.9992, 0.5023, 0.498], ["O", "1a", 0.1129, 0.3792, 0.1136], ["O", "1a", 0.1124, 0.88, 0.6184], ["O", "1a", 0.1123, 0.1221, 0.3774], ["O", "1a", 0.113, 0.6161, 0.8756], ["O", "1a", 0.1306, 0.3737, 0.6307], ["O", "1a", 0.1315, 0.6281, 0.3695], ["O", "1a", 0.1345, 0.1391, 0.8644], ["O", "1a", 0.1352, 0.8657, 0.1321], ["O", "1a", 0.3654, 0.3706, 0.8653], ["O", "1a", 0.3696, 0.6312, 0.1306], ["O", "1a", 0.3706, 0.1339, 0.6289], ["O", "1a", 0.3706, 0.8676, 0.367], ["O", "1a", 0.3725, 0.382, 0.3795], ["O", "1a", 0.3727, 0.8823, 0.8789], ["O", "1a", 0.3733, 0.1186, 0.1145], ["O", "1a", 0.3734, 0.6176, 0.6155], ["O", "1a", 0.6108, 0.8797, 0.1181], ["O", "1a", 0.6115, 0.1228, 0.8766], ["O", "1a", 0.612, 0.6208, 0.3769], ["O", "1a", 0.6129, 0.3799, 0.6195], ["O", "1a", 0.6289, 0.3723, 0.1267], ["O", "1a", 0.6295, 0.6283, 0.8678], ["O", "1a", 0.6301, 0.1312, 0.3693], ["O", "1a", 0.6302, 0.871, 0.6268], ["O", "1a", 0.8646, 0.1385, 0.134], ["O", "1a", 0.8654, 0.8654, 0.8618], ["O", "1a", 0.869, 0.6324, 0.6302], ["O", "1a", 0.8697, 0.37, 0.3667], ["O", "1a", 0.8727, 0.6178, 0.1155], ["O", "1a", 0.873, 0.8827, 0.3805], ["O", "1a", 0.8741, 0.1191, 0.615], ["O", "1a", 0.8779, 0.3826, 0.879]], "relaxed_in": "r²SCAN+U (U = 2.4 eV on Ni and 2.5 eV on Fe)", "starting_structure": "a calculated one from the Open Quantum Materials Database"}, "ground_state": {"method": "r²SCAN+U", "program": "our DFT code", "energy_above_hull_meV_per_atom": 3, "magnetic_order": "ferrimagnetic"}, "run_times": {"this_property": ["Our DFT code, r²SCAN+U single point with Bader charges (56 atoms, 90 k-points, spin-polarised): 18 min on 16 vCPUs (Intel Xeon)."]}}